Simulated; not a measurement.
{"material": "amorphous Ta₇₂Si₁₇Ba₁₁ oxide", "family": "optical oxide films and glasses", "design": {"base": "Ta", "second": "Ba", "second_percent": 11, "third": "Si", "third_percent": 17, "fourth": null, "fourth_percent": 0}, "nominal_atomic_percent": {"Ba": 3.38, "O": 69.23, "Si": 5.23, "Ta": 22.15}, "method": "One cell of this glass, which learned potentials quenched from the melt and DFT then relaxed. One cell's values scatter about the glass's. Springs kept the hot anions from pairing. So fast a quench leaves more disorder than a real glass has, and the composition may really crystallise or unmix. VASP then calculated the cells in r²SCAN+rVV10 at one k-point, without spin. A cell counts as relaxed if no force is over 0.15 eV/Å. A learned potential proposes how the ions follow a strain or a field, and directions in which it slides are pinned. That can leave one cell's modulus a fifth too high. The moduli are Voigt's averages, an upper bound. Neighbours are counted within 1.32 times the cation's usual distance to its three nearest anions, and their means are over the cations. The mean bond length averages each kind of bond's median. The formation energy is from the elements' crystals and molecules, whose runs had their own cutoff and k-meshes, with no correction. The electrons' responses are plain r²SCAN's. The spectrum is of independent electrons on a finer mesh, with the empty bands raised by HSE06's shift. Tauc's line is fitted where α is 30,000 to 200,000 per cm, and no gap is given where it ends well below the cells' lowest transitions. The index is at 633 nm, from ε∞ in a finite field, with that spectrum's dispersion.", "check_against_measurements": {"summary": "Against measurements on dense films and bulk glasses of oxides and oxynitrides, this method's mean error, and its root-mean-square error in a change, were: density 1% low and 5% (45 cases); Young's modulus 18% low and 21% (29 cases); index 1% high and 3% (34 cases); dielectric constant κ 3% low and 37% (76 cases); Tauc gap 13% low and 23% (31 cases, and 1 with no value). Over amorphous materials of all sorts, they were 1% high and 2% for 50 bond lengths, and 1% high and 13% for 53 coordination numbers. No formation energy or thermal conductivity was compared.", "properties": {"density": {"bar": "met", "least_change_taken_as_resolved": "12%"}, "Young's modulus": {"bar": "missed, with an error in a change of 21% (23% among films), against a bar of 11% and 64% for predicting no change", "least_change_taken_as_resolved": "26%"}, "refractive index": {"bar": "missed, with an error in a change of 4.1% among films, against a bar of 3.5% and 19% for predicting no change", "least_change_taken_as_resolved": "7%"}, "dielectric constant κ": {"bar": "missed, with an error in a change of 37% (45% among films), against a bar of 15% and 90% for predicting no change", "least_change_taken_as_resolved": "57%"}, "Tauc gap": {"bar": "missed, with an error in a change of 23%, against a bar of 9% and 39% for predicting no change", "least_change_taken_as_resolved": "26%"}, "mean bond length": {"bar": "missed, with an error in a change of 2.7% among films, against a bar of 2% and 22% for predicting no change", "least_change_taken_as_resolved": "4%"}, "mean coordination number": {"bar": "missed, with an error in a change of 13% (15% among films), against a bar of 10% and 69% for predicting no change", "least_change_taken_as_resolved": "17%"}}}, "atoms_in_the_cell": {"Ba": 4, "O": 69, "Si": 5, "Ta": 22}, "density_g_per_cm3": 6.896, "youngs_modulus_gpa": 85.212, "mean_coordination": 5.903, "mean_bond_length_angstrom": 2.11, "formation_energy_ev_per_atom": -3.082, "static_dielectric_constant": 15.932, "refractive_index": 1.993, "tauc_gap_ev": 4.719, "bulk_modulus_gpa": 68.795, "shear_modulus_gpa": 32.937, "electronic_dielectric_constant": 3.831, "hse06_gap_between_levels_at_gamma_ev": 4.697, "failures": [], "structure_from_the_learned_potential": {"cubic_cell_side_angstrom": 11.208, "positions_angstrom": {"Ba": [[7.71, 11.042, 6.305], [3.375, 5.839, 0.62], [3.535, 10.043, 8.266], [1.787, 10.138, 1.255]], "O": [[10.386, 4.815, 6.399], [10.01, 5.015, 10.338], [5.925, 2.37, 9.755], [9.33, 10.468, 8.39], [0.409, 9.085, 3.584], [9.99, 9.076, 1.669], [8.075, 2.676, 6.03], [0.994, 5.16, 3.584], [11.192, 2.112, 6.138], [6.259, 10.009, 7.94], [4.323, 3.881, 5.591], [2.682, 1.407, 1.602], [10.599, 6.982, 8.105], [6.847, 3.238, 2.165], [5.496, 7.767, 9.014], [1.819, 7.184, 7.77], [8.931, 4.775, 3.132], [7.659, 4.165, 10.927], [9.608, 1.608, 8.173], [7.077, 9.55, 1.786], [6.666, 4.405, 4.575], [1.778, 4.622, 6.434], [4.216, 9.965, 1.837], [0.608, 4.268, 1.013], [4.419, 10.182, 5.518], [0.005, 0.517, 2.484], [7.868, 6.709, 5.161], [5.984, 8.023, 3.747], [6.223, 4.164, 7.591], [2.251, 7.529, 2.328], [5.451, 7.484, 0.755], [8.85, 9.037, 4.397], [1.267, 5.799, 10.125], [3.591, 0.941, 9.967], [2.145, 0.214, 4.161], [10.561, 7.208, 5.302], [5.474, 1.452, 6.234], [7.582, 6.037, 9.189], [3.26, 3.874, 2.941], [4.616, 5.11, 9.503], [6.557, 5.822, 2.706], [10.442, 0.039, 4.863], [8.813, 8.421, 6.932], [5.629, 9.94, 10.404], [8.735, 3.952, 8.416], [1.811, 6.752, 5.163], [0.188, 9.38, 8.946], [10.455, 7.754, 10.655], [2.77, 0.855, 6.758], [11.145, 2.9, 3.613], [5.627, 1.134, 1.207], [9.741, 2.9, 1.585], [7.922, 8.676, 9.702], [10.782, 2.15, 10.52], [0.47, 3.518, 8.355], [10.579, 11.019, 11.045], [4.707, 3.332, 0.515], [2.307, 3.42, 10.505], [4.13, 5.99, 4.22], [2.17, 2.613, 5.081], [8.781, 0.213, 2.443], [3.325, 3.04, 8.052], [10.758, 6.625, 2.059], [2.396, 8.4, 10.379], [8.379, 7.108, 1.059], [4.725, 1.49, 3.696], [5.496, 6.521, 6.578], [8.074, 1.299, 0.092], [1.071, 0.978, 8.432]], "Si": [[8.541, 4.836, 9.741], [9.915, 7.61, 0.991], [6.421, 9.105, 9.22], [9.018, 7.771, 5.45], [7.366, 4.445, 3.061]], "Ta": [[9.638, 3.137, 7.004], [0.932, 7.273, 3.482], [5.926, 6.455, 4.738], [2.797, 4.681, 4.668], [1.763, 2.529, 7.113], [3.955, 2.674, 9.815], [6.71, 2.631, 0.218], [3.812, 0.588, 5.172], [5.812, 5.96, 8.451], [4.066, 2.338, 2.136], [6.748, 7.649, 1.923], [1.064, 7.547, 9.491], [10.702, 0.465, 9.201], [9.762, 1.152, 1.018], [10.726, 4.359, 2.503], [0.597, 1.307, 4.332], [9.955, 10.18, 3.283], [6.044, 3.215, 6.06], [0.473, 3.916, 10.274], [0.526, 6.192, 6.615], [5.664, 10.474, 0.989], [9.567, 8.622, 8.71]]}}, "structure_relaxed_by_dft": {"cubic_cell_side_angstrom": 11.161, "positions_angstrom": {"Ba": [[7.696, 11.008, 6.357], [3.409, 5.821, 0.611], [3.489, 9.972, 8.187], [1.82, 10.135, 1.268]], "O": [[10.336, 4.807, 6.375], [9.971, 5.01, 10.322], [5.92, 2.301, 9.686], [9.178, 10.417, 8.516], [0.393, 9.071, 3.54], [9.9, 9.069, 1.645], [8.03, 2.659, 5.989], [0.98, 5.162, 3.575], [11.16, 2.136, 6.08], [6.187, 9.87, 7.892], [4.305, 3.886, 5.562], [2.665, 1.465, 1.611], [10.561, 6.958, 8.078], [6.775, 3.196, 2.153], [5.412, 7.673, 9.054], [1.831, 7.174, 7.736], [8.866, 4.765, 3.09], [7.613, 4.152, 10.907], [9.608, 1.528, 8.05], [7.091, 9.534, 1.842], [6.62, 4.383, 4.546], [1.788, 4.609, 6.405], [4.213, 9.955, 1.937], [0.657, 4.262, 1.011], [4.389, 10.075, 5.471], [0.003, 0.536, 2.449], [7.85, 6.643, 5.171], [5.996, 7.999, 3.777], [6.209, 4.116, 7.563], [2.266, 7.512, 2.302], [5.392, 7.6, 0.79], [8.792, 8.996, 4.389], [1.278, 5.786, 10.084], [3.555, 0.896, 9.935], [2.152, 0.207, 4.078], [10.524, 7.205, 5.288], [5.435, 1.403, 6.229], [7.565, 6.001, 9.121], [3.299, 3.908, 2.912], [4.584, 5.013, 9.474], [6.48, 5.796, 2.667], [10.409, 0.047, 4.843], [8.765, 8.406, 6.927], [5.554, 9.919, 10.358], [8.703, 3.869, 8.422], [1.833, 6.74, 5.139], [0.159, 9.387, 8.865], [10.391, 7.744, 10.594], [2.748, 0.833, 6.673], [11.113, 2.908, 3.564], [5.616, 1.11, 1.201], [9.705, 2.92, 1.527], [7.826, 8.586, 9.716], [10.73, 2.132, 10.438], [0.472, 3.517, 8.307], [10.622, 10.969, 11.017], [4.71, 3.304, 0.478], [2.303, 3.394, 10.435], [4.107, 6.014, 4.198], [2.17, 2.617, 5.025], [8.737, 0.269, 2.452], [3.354, 2.992, 7.988], [10.722, 6.621, 2.031], [2.37, 8.411, 10.342], [8.329, 7.06, 1.05], [4.754, 1.508, 3.694], [5.447, 6.512, 6.579], [8.069, 1.231, 0.058], [1.079, 0.99, 8.359]], "Si": [[8.504, 4.802, 9.717], [9.849, 7.599, 0.982], [6.33, 9.022, 9.217], [8.971, 7.739, 5.45], [7.3, 4.423, 3.025]], "Ta": [[9.598, 3.112, 6.97], [0.944, 7.266, 3.462], [5.902, 6.415, 4.748], [2.783, 4.697, 4.63], [1.768, 2.531, 7.063], [3.949, 2.631, 9.764], [6.709, 2.564, 0.196], [3.811, 0.542, 5.116], [5.771, 5.894, 8.425], [4.095, 2.349, 2.124], [6.723, 7.64, 1.95], [1.055, 7.528, 9.448], [10.691, 0.406, 9.154], [9.765, 1.151, 1.005], [10.673, 4.369, 2.464], [0.613, 1.321, 4.294], [9.877, 10.151, 3.278], [6.0, 3.17, 6.026], [0.472, 3.903, 10.23], [0.523, 6.177, 6.585], [5.645, 10.394, 1.014], [9.472, 8.568, 8.728]]}}, "run_times": ["melt and quench on the learned potential PET-MAD-S 1.6 (with VASP's single points, to correct its pressure), 6 runs (98 to 101 atoms): 6,526 to 12,506 s each on 4 vCPUs (AMD EPYC).", "r²SCAN+rVV10 relaxation in VASP, 6 runs (98 to 101 atoms): 484 to 3,334 s each on 16 vCPUs (AMD EPYC).", "r²SCAN response to a field in VASP, 4 runs (98 to 101 atoms): 1,984 to 3,487 s each on 16 vCPUs (AMD EPYC).", "r²SCAN response to a field in VASP (again, by damped steps, as the Born charges had missed their sum rule) (98 atoms): 5,120 s on 16 vCPUs (AMD EPYC).", "r²SCAN+rVV10 force constants in VASP, 4 runs (98 to 101 atoms): 540 to 786 s each on 16 vCPUs (AMD EPYC, Intel Xeon).", "r²SCAN+rVV10 elastic constants in VASP, 6 runs (98 to 101 atoms): 887 to 2,064 s each on 16 vCPUs (AMD EPYC, Intel Xeon).", "HSE06 levels in VASP, 4 runs (98 to 101 atoms): 216 to 455 s each on 16 vCPUs (AMD EPYC, Intel Xeon).", "r²SCAN optical spectrum in VASP, 4 runs (98 to 101 atoms): 561 to 1,058 s each on 16 vCPUs (AMD EPYC, Intel Xeon)."]}